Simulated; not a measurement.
{"formula": "Y3Pd2Ga4", "space_group": "C2/m", "property": "relaxed structure and formation energy", "method": {"name": "r²SCAN", "program": "dft", "known_error": "On alloys and other crystals with few anions or none in our tests, it missed measured formation enthalpies by 0.05 eV per atom and volumes by 1.5% on average. Its competing phases and elements may have used any of our builds. Put on one zero, their energies agreed within 0.13 meV per atom in nine of ten, but about one magnetic run in fifty ended in another state."}, "notes": ["A learned potential took the relaxation's first steps, and DFT finished it. No distortion of lower symmetry was looked for, except any that an order of spins or orbitals brings, so the crystal may be unstable against one.", "The hull is built from a list of measured and predicted phases of these elements, in the same method. Most of those were relaxed by a learned potential and then loosely by DFT, which in a few left the potential's cell as it was.", "In our tests the cohesive energies of 22 transition metals missed by 0.4 eV per atom on average, and a compound carries its elements' errors in proportion.", "The states at the Fermi level are averaged over about 0.1 eV.", "A label such as Y1 counts that element's sites, in the structure's order.", "The formation energy is relative to hcp Y (ferromagnetic in r²SCAN, unlike the real metal; the moments lower that metal by about 40 meV per Y atom), fcc Pd (ferromagnetic in r²SCAN, unlike the real metal; the moments lower that metal by about 10 meV per Pd atom) and α-Ga."], "structure": {"cell": {"a": 10.522, "b": 4.257, "c": 8.416, "beta": 103.33}, "sites": [["Y", "2a", 0, 0, 0], ["Y", "4i", 0.3763, 0, 0.6254], ["Pd", "4i", 0.3071, 0, 0.2421], ["Ga", "4i", 0.081, 0, 0.6492], ["Ga", "4i", 0.2951, 0, 0.9321]], "relaxed_in": "r²SCAN", "before_relaxation": {"source": "a calculated one from the Alexandria database", "space_group": "C2/m", "cell": {"a": 10.558, "b": 4.297, "c": 8.453, "beta": 103.26}, "sites": [["Y", "2a", 0, 0, 0], ["Y", "4i", 0.3765, 0, 0.6251], ["Pd", "4i", 0.3052, 0, 0.2432], ["Ga", "4i", 0.0804, 0, 0.6508], ["Ga", "4i", 0.2974, 0, 0.9328]]}}, "values": {"formation_energy_eV_per_atom": -0.798, "energy_above_hull_meV_per_atom": 89, "cohesive_energy_eV_per_atom": 4.34, "band_gap_eV": 0.0, "states_at_fermi_level_per_eV_per_atom": 0.49, "unenhanced_sommerfeld_coefficient_mJ_per_K2_per_mol_of_atoms": 1.15, "density_g_per_cm3": 6.87, "volume_Å3_per_atom": 20.38, "magnetic_order": "none", "dimensions_of_bonding": 3, "is_polar": false, "nearest_neighbours_Å": {"Pd–Ga": 2.5, "Y–Ga": 2.9}, "neighbours": {"Y1": "8 Ga (4 at 2.99, 2 at 3.26 and 2 at 3.28 Å) and 2 Pd at 3.40 Å", "Y2": "6 Ga at 2.90 to 3.25 Å, 4 Pd (1 at 3.14, 2 at 3.24 and 1 at 3.26 Å) and 5 Y (2 at 3.67, 1 at 3.71 and 2 at 3.78 Å)", "Pd": "5 Ga (2 at 2.50, 1 at 2.58 and 2 at 2.67 Å) and 5 Y at 3.14 to 3.40 Å", "Ga1": "2 Pd at 2.50 Å, 2 Ga at 2.69 and 2.87 Å and 6 Y at 3.00 to 3.26 Å", "Ga2": "3 Pd (1 at 2.58 and 2 at 2.67 Å), 3 Ga (2 at 2.69 and 1 at 2.87 Å) and 4 Y (1 at 2.90, 2 at 2.99 and 1 at 3.28 Å)"}, "lowest_mixture_of_other_formulas": [{"formula": "YPdGa", "space_group": "Pnma", "share_of_atoms": 0.667, "formation_energy_eV_per_atom": -0.944, "structure_is_from": "the Materials Project"}, {"formula": "YGa2", "space_group": "P6/mmm", "share_of_atoms": 0.333, "formation_energy_eV_per_atom": -0.773, "structure_is_from": "the Materials Project"}], "energy_above_that_mixture_meV_per_atom": 89}, "notes_on_the_results": {"notes": ["Another structure of this formula, one from Alexandria in space group C2/m too but with its atoms arranged differently, lies 88 meV per atom below the crystal. That structure has a formation energy of −0.886 eV per atom and 20.1 Å³ per atom, and is listed with 9 atoms in its primitive cell. On its own mesh of k-points, that structure's gap is zero in r²SCAN.", "No lower state came from starting with parallel or opposed spins."]}, "run_times": {"relaxation_and_ground_state": ["The learned potential PET-MAD, first guess at the structure, which DFT may not use (9 atoms): 13 s on 4 vCPUs (AMD EPYC).", "r²SCAN single point, 3 runs (9 atoms): from 13 s (192 k-points, light settings) to 23 s (60 k-points, spin-polarised) on 4 vCPUs (Intel Xeon), summing to 54 s.", "r²SCAN single point, 9 runs: from 7 s (9 atoms, 192 k-points, spin-polarised, light settings) to 29 s (18 atoms, 120 k-points, spin-polarised, light settings) on 16 vCPUs, summing to 2.0 min.", "r²SCAN relaxation (9 atoms, 240 k-points, 7 steps): 18 s on 16 vCPUs (Intel Xeon).", "r²SCAN single point with band energies (9 atoms, 240 k-points, bands at 369 k-points): 26 s on 16 vCPUs (Intel Xeon).", "Together these used 48 vCPU-minutes."]}}